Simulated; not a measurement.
{"formula": "CdS2", "space_group": "Pa-3", "property": "lattice thermal conductivity", "of": {"temperature_K": 300}, "method": {"name": "the phonons' Boltzmann equation with three-phonon, four-phonon and isotope scattering, and wave-like tunnelling between branches, on forces from r²SCAN", "program": "The DFT code, phono3py 4.13 and FourPhonon 1.3, with our own scripts for the force constants", "known_error": "In our test of r²SCAN near 300 K on 7 crystals with such strongly damped phonons, it was typically a factor of 1.4 from the measured value, and mostly too low."}, "notes": ["The conductivity is a mean over directions, for the perfect lattice as it is at 0 K, whether or not that survives to this temperature.", "The force constants were fitted to the forces in 62 randomly displaced supercells, with Born charges found by perturbation theory with r²SCAN.", "The strongest bonds set the cubic forces' share, which says little of a loosely held atom.", "The carriers' medians are weighted by the heat that each mode carries, and that of the free path needn't be the product of the other two. These medians follow whichever modes still carry the heat, so more scattering can raise them.", "Branches are counted from the lowest at each wavevector.", "The phonons' mesh has 729 wavevectors, and a listed mode's share of the heat is that of all its equivalent wavevectors together. The modes nearest Γ also stand for the longer waves that the mesh misses, so their shares, and those of the lowest frequencies, depend on the mesh.", "Tunnelling between branches is in the conductivity, and is left out of the shares of the heat and of the medians.", "Wavevectors q are in the reciprocal axes of the conventional cell.", "The remaining notes are on the crystal's structure and ground state.", "The gap in r²SCAN is typically 20 to 30% too narrow, by our tests."], "caution": "Some of these results are doubtful; see the notes after them.", "values": {"conductivity_W_per_m_K": 2.8, "isotopically_pure_conductivity_W_per_m_K": 2.9, "conductivity_in_100_nm_grains_W_per_m_K": 1.8, "frequency_below_which_heat_is_carried_in_100_nm_grains_cm-1": {"50%": 54, "90%": 144}, "percent_of_heat_by_the_lowest_three_branches_in_100_nm_grains": 51, "lattice_thermal_diffusivity_mm2_per_s": 1.6, "isochoric_heat_capacity_MJ_per_m3_K": 1.77, "heat_carriers": {"median_free_path_nm": 53, "median_speed_km_per_s": 2.3, "median_lifetime_ps": 22, "percent_of_heat_capacity_that_carries_half_the_heat": 0.36}, "frequency_below_which_heat_is_carried_cm-1": {"50%": 38, "90%": 109}, "percent_of_heat_by_frequency_cm-1": {"0 to 20": 29, "20 to 40": 30, "40 to 60": 13, "60 to 80": 9, "80 to 100": 7, "100 to 120": 5, "120 to 140": 1, "140 to 160": 1, "over 160": 5}, "percent_of_heat_by_branch": {"1": 25, "2": 28, "3": 17, "4": 1, "5": 3, "6": 3, "7 to 36": 24}, "modes_that_carry_the_most_heat": [{"branch": 1, "at": "q = (1/9, 0, 0)", "equivalent_wavevectors": 6, "frequency_cm-1": 14, "speed_km_per_s": 2.3, "lifetime_ps": 200, "percent_of_heat": 9.8}, {"branch": 2, "at": "q = (1/9, 1/9, 0)", "equivalent_wavevectors": 12, "frequency_cm-1": 20, "speed_km_per_s": 2.3, "lifetime_ps": 110, "percent_of_heat": 8.7}, {"branch": 2, "at": "q = (1/9, 0, 0)", "equivalent_wavevectors": 6, "frequency_cm-1": 14, "speed_km_per_s": 2.4, "lifetime_ps": 170, "percent_of_heat": 8.5}, {"branch": 3, "at": "q = (1/9, 1/9, 0)", "equivalent_wavevectors": 12, "frequency_cm-1": 38, "speed_km_per_s": 4.4, "lifetime_ps": 26, "percent_of_heat": 7.8}, {"branch": 3, "at": "q = (1/9, 0, 0)", "equivalent_wavevectors": 6, "frequency_cm-1": 27, "speed_km_per_s": 4.6, "lifetime_ps": 24, "percent_of_heat": 4.5}, {"branch": 3, "at": "q = (1/9, 1/9, 1/9)", "equivalent_wavevectors": 8, "frequency_cm-1": 47, "speed_km_per_s": 4.2, "lifetime_ps": 23, "percent_of_heat": 3.8}, {"branch": 6, "at": "q = (2/9, 1/9, 1/9)", "equivalent_wavevectors": 24, "frequency_cm-1": 64, "speed_km_per_s": 3.3, "lifetime_ps": 7.8, "percent_of_heat": 2.0}, {"branch": 1, "at": "q = (2/9, 1/9, 0)", "equivalent_wavevectors": 12, "frequency_cm-1": 30, "speed_km_per_s": 2.0, "lifetime_ps": 43, "percent_of_heat": 2.0}], "heat_capacity_weighted_anharmonic_linewidth_percent_of_frequency": 4.6, "cubic_forces_at_classical_thermal_displacements_percent_of_harmonic": 20, "four_phonon_percent_of_heat_carrying_phonons_scattering": 11, "tunnelling_percent_of_conductivity": 7}, "structure": {"cell": {"a": 6.346}, "sites": [["Cd", "4a", 0, 0, 0], ["S", "8c", 0.4054, 0.4054, 0.4054]], "relaxed_in": "r²SCAN", "starting_structure": "a calculated one from the Materials Project"}, "ground_state": {"method": "r²SCAN", "program": "dft", "energy_above_hull_meV_per_atom": 51, "magnetic_order": "none"}, "notes_on_the_results": {"notes": ["The conductivity would be 11% higher without four-phonon scattering, and 3% higher in the relaxation-time approximation.", "Our own correction for the longest sound waves, which phono3py's mesh samples poorly, gives 16% of the conductivity.", "The grains' walls are taken to scatter every phonon. The conductivity in grains includes 0.19 W/(m K) of tunnelling, which was calculated again with the walls' scattering added to the modes' widths.", "Tunnelling isn't calculated again for the mean values without four-phonon scattering and with one isotope of each element, but is held at 0.19 W/(m K).", "By the fitted force constants, the lowest optical mode at Γ is 54 cm⁻¹, with 89% of its kinetic energy on Cd and 11% on S; and the lowest mode of the waves that double the cell, at X, is 47 cm⁻¹, moving the atoms mostly across the wavevector, with 81% of its kinetic energy on Cd and 19% on S. A mode can be low because its atoms are heavy, so these shares needn't show which atom is held most loosely.", "At 300 K its phonons are strongly damped. Heat then also shifts their frequencies, which is left out, and can change the value by a third or more.", "A separate calculation of its harmonic spectrum, by frozen waves, found no imaginary mode at its own wavevectors."]}, "run_times": {"this_property": ["Drawing of randomly displaced supercells: 1 s on 4 vCPUs (AMD EPYC).", "r²SCAN single point, 46 runs: from 7 s (60 atoms, 4 k-points) to 29 s (60 atoms, 18 k-points) on 16 vCPUs (AMD EPYC), summing to 9.9 min.", "r²SCAN single point, 20 runs: from 16 s (36 atoms, 2×2×2 k-mesh) to 24 s (36 atoms, 9 k-points) on 4 vCPUs (AMD EPYC), summing to 6.9 min.", "r²SCAN DFPT permittivity and Born charges with their ground state (12 atoms, 54 k-points, further k-points of its own for the field's response): 13 s on 16 vCPUs (AMD EPYC).", "phono3py and FourPhonon, phonon Boltzmann transport with three-phonon scattering and randomly sampled four-phonon processes, after a fit of force constants to given forces (12 atoms, 729 three-phonon q-points): 81 s on 16 vCPUs (AMD EPYC).", "Together these used 3.5 vCPU-hours."]}}